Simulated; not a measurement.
{"formula": "LaSbO4", "space_group": "P2_1/c", "property": "dielectric response", "method": {"name": "r²SCAN perturbation theory, at 0 K", "program": "our DFT code", "known_error": "In our tests against measurements, in r²SCAN, electronic permittivities of main-group and closed-shell compounds were typically 4% too high (65 crystals), and static ones under 20 were 4% off (85, mostly measured at room temperature)."}, "notes": ["The indices and the reflectance, at normal incidence, hold well below the gap and above the vibrations, and the polarisability is by Clausius and Mossotti's relation. A single permittivity is a mean over directions, and the single index and the reflectance follow from the mean electronic permittivity. The principal indices are listed lowest first, and the birefringence is their spread.", "Tensors have x along a and y in the plane of a and b, and a Born tensor is that of the atom at its site's listed position, with a row for each direction of the field. An element's sites are numbered in the structure's order.", "The listed frequencies are harmonic, at Γ and transverse, with each degenerate set given once. Stability away from Γ wasn't calculated.", "The values leave out spin–orbit coupling.", "The remaining notes are on the crystal's structure and ground state.", "The gap in r²SCAN is typically 20 to 30% too narrow, by our tests."], "caution": "The crystal's structure or ground state is in some doubt; see the notes after the results.", "values": {"static_permittivity": 15.3, "electronic_permittivity": 3.75, "ionic_permittivity": 11.5, "refractive_index": 1.94, "principal_refractive_indices": [1.907, 1.933, 1.968], "birefringence": 0.061, "reflectance_below_the_gap": 0.102, "electronic_polarisability_Å3_per_formula_unit": 10.2, "static_permittivity_tensor": [[13.6, 0, -1.4], [0, 18.3, 0], [-1.4, 0, 13.8]], "electronic_permittivity_tensor": [[3.64, 0, 0.03], [0, 3.74, 0], [0.03, 0, 3.87]], "born_charges_e": [{"site": "La", "mean": 4.24, "tensor": [[4.49, -0.37, 0.11], [-0.27, 3.87, 0.07], [-0.05, 0.14, 4.37]]}, {"site": "Sb", "mean": 4.5, "tensor": [[3.85, 0.08, 0.04], [0.17, 4.85, -0.03], [0.22, 0.01, 4.81]]}, {"site": "O1", "mean": -2.19, "tensor": [[-2.06, -0.67, -0.1], [-0.58, -2.14, -0.05], [-0.1, -0.16, -2.36]]}, {"site": "O2", "mean": -2.18, "tensor": [[-2.12, 0.25, -0.56], [0.14, -2.19, -0.29], [-0.61, -0.22, -2.24]]}, {"site": "O3", "mean": -2.14, "tensor": [[-1.9, 0.48, 0.55], [0.51, -2.38, 0.22], [0.56, 0.12, -2.15]]}, {"site": "O4", "mean": -2.24, "tensor": [[-2.27, 0.88, -0.03], [0.97, -2.01, 0.15], [-0.02, 0.06, -2.43]]}], "infrared_active_frequencies_cm-1": [61, 64, 103, 118, 130, 135, 136, 152, 170, 181, 219, 242, 255, 255, 263, 338, 338, 347, 363, 426, 428, 477, 482, 523, 525, 570, 574, 588, 596, 614, 661, 683, 704], "permittivity_that_each_adds": [0.42, 0.3, 2.21, 0.62, 0.06, 1.33, 0.0, 0.03, 1.46, 0.08, 0.34, 0.34, 0.21, 0.58, 0.04, 0.57, 0.27, 0.46, 0.14, 0.07, 0.89, 0.0, 0.14, 0.13, 0.13, 0.22, 0.04, 0.11, 0.18, 0.11, 0.0, 0.03, 0.0], "other_optical_frequencies_cm-1": [63, 70, 103, 116, 118, 137, 144, 156, 175, 193, 198, 215, 235, 238, 252, 254, 287, 291, 299, 317, 349, 355, 418, 470, 500, 520, 529, 553, 601, 603, 628, 633, 666, 670, 702, 707], "highest_polar_longitudinal_frequency_cm-1": 718}, "structure": {"cell": {"a": 5.421, "b": 5.095, "c": 13.672, "beta": 109.52}, "sites": [["La", "4e", 0.1553, 0.1994, 0.1638], ["Sb", "4e", 0.4189, 0.2485, 0.4306], ["O", "4e", 0.0877, 0.1244, 0.333], ["O", "4e", 0.2563, 0.5638, 0.4722], ["O", "4e", 0.3632, 0.0714, 0.5552], ["O", "4e", 0.4948, 0.1045, 0.8136]], "relaxed_in": "r²SCAN", "starting_structure": "a calculated one from the Materials Project"}, "ground_state": {"method": "r²SCAN", "program": "our DFT code", "energy_above_hull_meV_per_atom": 0, "magnetic_order": "none"}, "notes_on_the_results": {"notes": ["Of the 11.5 that the ions add to the mean permittivity, 2.21 comes from the vibration at 103 cm⁻¹ (kinetic energy 48% La, 33% Sb and 19% O), 1.46 from that at 170 cm⁻¹ (53% La, 24% Sb and 22% O) and 1.33 from that at 135 cm⁻¹ (42% La, 31% O and 26% Sb). The lowest vibration that adds 0.1 or more is at 61 cm⁻¹ (50% Sb, 28% La and 22% O), and adds 0.42. The polar vibrations' mean frequency, weighted by what each adds and taken over inverse squares, is 137 cm⁻¹.", "The lowest optical vibration's kinetic energy is 50% Sb, 28% La and 22% O, and the highest one's 95% O.", "The structure's symmetry forbids piezoelectricity.", "The remaining notes are on the crystal's structure and ground state.", "Only estimates put some other structures of this formula higher, so one may still be lower. They rest partly on a stored DFT result in ABINIT's r²SCAN, shifted by a fit to the scale of our DFT code's r²SCAN, and partly on a structure that a learned potential relaxed, and DFT didn't."]}, "run_times": {"this_property": ["Our DFT code, r²SCAN DFPT Γ-point phonons, permittivity and Born charges with their ground state (24 atoms, 32 k-points, further k-points of its own for the field's response): 80 s on 16 vCPUs (AMD EPYC)."]}}